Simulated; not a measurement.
{"property": "hyperfine couplings of a paramagnetic defect, as ESR and ENDOR would see them", "host": "α-quartz SiO₂", "formula": "SiO2", "defect": "C on a site of Si next to Ge on a site of Si", "symbol": "C_Si–Ge_Si", "charge": -1, "spin_S": "1/2", "method": "Every coupling is calculated by DFT, and not measured, in the plane-wave PAW program VASP 6.6.1 (a patched build), with the tensors as in Szász, Hornos, Marsman and Gali (Phys. Rev. B 88, 075202). Each is under its method's name: the screened hybrid HSE06; DD-PBE0, an unscreened hybrid with a share of 1/ε∞ = 0.417 of exact exchange (with ε∞ from r²SCAN in our DFT code); the meta-GGA r²SCAN; or the GGA PBEsol. With less exact exchange a trapped carrier tends to spread further. The cell has 144 sites, on r²SCAN's lattice from our DFT code, with the Γ point alone, a cutoff of 400 eV and the PAW files C, Ge_d_GW, O and Si_GW. The starting structure and the spin came from an earlier search over sites, shapes and spins, in r²SCAN and HSE06 in our DFT code. HSE06 relaxed it at that spin, aiming at forces under 0.05 eV/Å. Each method was then made self-consistent at that one structure and spin, from HSE06's orbitals. The contact term includes VASP's perturbative term for the core's polarisation at C and O, which VASP finds with a GGA's potential in every method. It leaves out the frozen core's polarisation at Ge and Si. The calculation is scalar-relativistic, with no spin–orbit coupling, and so has no g shift and no orbital term. It has no vibrations either. Nuclear spins, moments and abundances are from EasySpin's table, after Stone (IAEA INDC(NDS)-0658 and 0650).", "lab_check": "For nuclei other than transition-metal guests' own, the method passed its check against 73 measured couplings of 45 centres: HSE06's median error in a coupling's size was 7%, with 65 within 30%. DD-PBE0's was 7%, r²SCAN's 10% and PBEsol's 19%. HSE06's median error in 16 measured quadrupole couplings' sizes was 8%, and 58 of 71 centres had the point group of their source's model. Signs weren't checked, and many of the measured values were read from abstracts or from others' tables. Another 8 measured centres have no finished calculation.", "known_error": "In tests in HSE06 on a few centres, the largest coupling of the atom with the most spin changed by up to 7% in a cell twice as large (5 centres, in SiC, AlN, Si₃N₄ and HfO₂), by up to 3% with a higher cutoff and finer grids (9 centres), and by under 1% when relaxed further (10). In the first two of those tests, weaker couplings changed by up to 11% and 6%. All of those were at the Γ point. For five more centres in smaller cells of InGaZnO₄, In₂O₃ and ZnO, three of them at a mean-value point, the higher cutoff and finer grids changed none by over 4%. In narrower gaps the spin reaches further, and the errors are larger: for Se⁺ in Si, in PBEsol, 512 sites on a mesh changed the nearest Si's coupling by about 20%, and a weaker one by over a factor of two. Each PAW file was tested on a few small radicals or free ions, against all-electron X2C in PySCF in the same functional, with the coupling's operator by our own code. Each isotope below has VASP's error in a for the worst test with s-like spin, and for the worst with pure p or d spin, whose a comes from polarisation alone, where there was such a test. Those errors are percentages of the all-electron HSE06 value, and a positive one lies on the side away from zero. With p or d spin, much of r²SCAN's and PBEsol's difference from HSE06 in a is this error in the core's treatment, so b and the atoms' spins compare the functionals more fairly. The field gradients weren't tested in that way. Quadrupole couplings of B, Zn, Ga, Ge and In may be somewhat off. Searching 61 defects again, with three times the random moves, found a lower state at 7 of their 183 stable charges (4%).", "definitions": "Couplings are for H = S·A·I, with the state's whole spin S, and include the sign of the isotope's magnetic moment. The isotropic part a is the contact term. The axial part b is half of the dipolar principal value of largest size, so an axial tensor has a + 2b along its axis and a − b across it. At g = 2, 28.0 MHz splits a line by 1 mT. Vzz is the electric field gradient's principal value of largest size, and η is |Vxx − Vyy|/|Vzz|. In the methods other than HSE06, b and Vzz are from the principal values whose axes lie nearest to HSE06's. An atom's spin is the net spin, in electrons, of all the space that is nearer to it than to any other atom, so a vacancy's is shared among its neighbours. The parts by angular momentum are those within its PAW sphere, which misses much of a diffuse orbital and can take in some of a neighbour's. Places are in Å from the defect's middle. They and the axes are in the Cartesian frame of the primitive cell below. A small v is a vacancy.", "notes": ["In the search this charge was never the lowest, at any Fermi level in the gap, so it would be seen only out of equilibrium, as after light or irradiation."], "structure_in_HSE06": {"in_words": "One Ge lies 0.37 Å from a 4-fold site of Si, with 4 O at 1.80 to 2.00 Å. One C lies on a 4-fold site of Si, with 4 O at 1.32 to 1.42 Å. Those two atoms are 2.90 Å apart.", "atoms_as_element_x_y_z_spin": ["Ge 0.55 -0.92 0.98 0.46", "C -0.55 0.92 -0.98 0.00", "O 0.55 0.62 -0.31 0.19", "O -0.21 1.53 -2.19 0.02", "O -1.36 -0.19 -1.30 0.01", "O -1.44 1.78 -0.28 0.00", "O 0.77 -2.26 -0.21 0.03", "O 2.26 -0.76 1.58 0.04", "O -0.19 -1.94 2.39 0.18"]}, "spin_on_all_atoms_by_element": {"HSE06": {"C": 0.0, "Ge": 0.46, "O": 0.52, "Si": 0.01}, "DD-PBE0": {"C": 0.0, "Ge": 0.48, "O": 0.51, "Si": 0.01}, "r²SCAN": {"C": 0.0, "Ge": 0.46, "O": 0.53, "Si": 0.02}, "PBEsol": {"C": 0.01, "Ge": 0.42, "O": 0.55, "Si": 0.02}}, "isotopes": {"⁷³Ge": {"I": "9/2", "γ/2π_MHz/T": -1.49, "Q_barn": -0.19, "natural_abundance_percent": 7.73, "tests_on_radicals": {"with s-like spin": {"all_electron_a_in_HSE06_MHz": -209, "VASP's_error_percent": {"HSE06": -3, "r²SCAN": -4, "PBEsol": 0}}, "with pure p spin": {"all_electron_a_in_HSE06_MHz": -60.2, "VASP's_error_percent": {"HSE06": -12, "r²SCAN": -18, "PBEsol": 1}}, "VASP's_error_in_b_in_HSE06_percent": -1}}, "¹³C": {"I": "1/2", "γ/2π_MHz/T": 10.708, "natural_abundance_percent": 1.07, "tests_on_radicals": {"with s-like spin": {"all_electron_a_in_HSE06_MHz": 288, "VASP's_error_percent": {"HSE06": 1, "r²SCAN": 9, "PBEsol": 5}}, "with pure p spin": {"all_electron_a_in_HSE06_MHz": 83.2, "VASP's_error_percent": {"HSE06": 5, "r²SCAN": 40, "PBEsol": 19}}, "VASP's_error_in_b_in_HSE06_percent": 3}}, "¹⁷O": {"I": "5/2", "γ/2π_MHz/T": -5.774, "Q_barn": -0.0256, "natural_abundance_percent": 0.038, "tests_on_radicals": {"with s-like spin": {"all_electron_a_in_HSE06_MHz": -275, "VASP's_error_percent": {"HSE06": 3, "r²SCAN": 15, "PBEsol": 6}}, "with pure p spin": {"all_electron_a_in_HSE06_MHz": -58.8, "VASP's_error_percent": {"HSE06": 5, "r²SCAN": 69, "PBEsol": 19}}, "VASP's_error_in_b_in_HSE06_percent": 2}}, "²⁹Si": {"I": "1/2", "γ/2π_MHz/T": -8.465, "natural_abundance_percent": 4.6832, "tests_on_radicals": {"with s-like spin": {"all_electron_a_in_HSE06_MHz": -416, "VASP's_error_percent": {"HSE06": 1, "r²SCAN": -5, "PBEsol": 2}}, "with pure p spin": {"all_electron_a_in_HSE06_MHz": -145, "VASP's_error_percent": {"HSE06": 3, "r²SCAN": -15, "PBEsol": 8}}, "VASP's_error_in_b_in_HSE06_percent": -1}}}, "about_the_shells": "No symmetry was imposed on the runs. The approximate point group has those of the crystal's operations that keep the nearby atoms within 0.07 Å (0.2 Å in a flexible network, if its bonds match), and the main spins and their couplings within 15%, in HSE06 or on a mesh if one was run. Spins and tensors are averaged over it, since the supercell and its k-point often have less symmetry than the defect. Where they split like nuclei by more than that, the group found is too low. A shell is the nuclei of one element that lie about as far from the defect's middle and whose principal values match within about 5% of the largest, by symmetry or by chance. Its values are their mean, and its place, neighbours and axis are those of one of them. Only the defect's own atoms, those with the most spin and the most strongly coupled are given, and none that lies nearly as close to the defect's image in the next cell. The values are for one frozen structure, whose spin can be gathered on fewer atoms than ESR finds. A real centre that hops or tunnels between like distortions shows their average, and one on another of the host's sites may differ.", "approximate_point_group": "C1", "shells": [{"nucleus": "⁷³Ge", "count": 1, "role": "the defect's own and the one with the most spin in HSE06", "place_Å": "0.55 -0.92 0.98", "neighbours": "4 O at 1.80 to 2.00 Å", "spin_on_each_atom": {"HSE06": 0.464, "DD-PBE0": 0.48, "r²SCAN": 0.455, "PBEsol": 0.424}, "spin_in_its_sphere_in_HSE06": {"s": 0.241, "p": 0.093, "d": 0.008}, "isotropic_a_MHz": {"HSE06": -884, "DD-PBE0": -907, "r²SCAN": -863, "PBEsol": -833}, "axial_b_MHz": {"HSE06": -12.1, "DD-PBE0": -13.5, "r²SCAN": -11.8, "PBEsol": -9.65}, "principal_values_in_HSE06_MHz": [-908, -874, -870], "axis_of_b_in_HSE06": "0.77 -0.62 -0.14", "quadrupole_coupling_eQVzz/h_MHz": {"HSE06": 40.5, "DD-PBE0": 44.9, "r²SCAN": 40.3, "PBEsol": 32.7}, "η_in_HSE06": 0.35}, {"nucleus": "¹³C", "count": 1, "role": "the defect's own", "place_Å": "-0.55 0.92 -0.98", "from_the_nearest_atom_with_the_most_spin_Å": 2.9, "neighbours": "4 O at 1.32 to 1.42 Å", "spin_on_each_atom": {"HSE06": 0.004, "DD-PBE0": 0.002, "r²SCAN": 0.004, "PBEsol": 0.006}, "spin_in_its_sphere_in_HSE06": {"s": -0.001}, "isotropic_a_MHz": {"HSE06": -7.62, "DD-PBE0": -8.96, "r²SCAN": -7.72, "PBEsol": -6.03}, "core's_part_of_a_in_HSE06_MHz": -0.3, "axial_b_MHz": {"HSE06": 1.44, "DD-PBE0": 1.39, "r²SCAN": 1.51, "PBEsol": 1.47}, "principal_values_in_HSE06_MHz": [-10.1, -8.01, -4.73], "axis_of_b_in_HSE06": "0.96 0.02 0.28"}, {"nucleus": "¹⁷O", "count": 1, "place_Å": "0.55 0.62 -0.31", "from_the_nearest_atom_with_the_most_spin_Å": 2.0, "neighbours": "1 C at 1.32 Å and 1 Ge at 2.00 Å", "spin_on_each_atom": {"HSE06": 0.186, "DD-PBE0": 0.185, "r²SCAN": 0.189, "PBEsol": 0.19}, "spin_in_its_sphere_in_HSE06": {"s": 0.016, "p": 0.154}, "isotropic_a_MHz": {"HSE06": -140, "DD-PBE0": -151, "r²SCAN": -145, "PBEsol": -124}, "core's_part_of_a_in_HSE06_MHz": 25.2, "axial_b_MHz": {"HSE06": -32.4, "DD-PBE0": -32.5, "r²SCAN": -33.3, "PBEsol": -31.7}, "principal_values_in_HSE06_MHz": [-205, -108, -108], "axis_of_b_in_HSE06": "-0.28 -0.60 0.75", "quadrupole_coupling_eQVzz/h_MHz": {"HSE06": -9.16, "DD-PBE0": -9.46, "r²SCAN": -8.99, "PBEsol": -8.48}, "η_in_HSE06": 0.57}, {"nucleus": "¹⁷O", "count": 1, "place_Å": "-0.19 -1.94 2.39", "from_the_nearest_atom_with_the_most_spin_Å": 1.9, "neighbours": "1 Si at 1.60 Å and 1 Ge at 1.90 Å", "spin_on_each_atom": {"HSE06": 0.181, "DD-PBE0": 0.181, "r²SCAN": 0.182, "PBEsol": 0.18}, "spin_in_its_sphere_in_HSE06": {"s": 0.014, "p": 0.145}, "isotropic_a_MHz": {"HSE06": -115, "DD-PBE0": -122, "r²SCAN": -121, "PBEsol": -106}, "core's_part_of_a_in_HSE06_MHz": 23.8, "axial_b_MHz": {"HSE06": -30.3, "DD-PBE0": -30.7, "r²SCAN": -30.7, "PBEsol": -28.7}, "principal_values_in_HSE06_MHz": [-176, -85.1, -84.5], "axis_of_b_in_HSE06": "0.08 0.76 -0.64", "quadrupole_coupling_eQVzz/h_MHz": {"HSE06": -4.07, "DD-PBE0": -4.14, "r²SCAN": -3.88, "PBEsol": -3.9}, "η_in_HSE06": 0.93}, {"nucleus": "¹⁷O", "count": 1, "place_Å": "0.77 -2.26 -0.21", "from_the_nearest_atom_with_the_most_spin_Å": 1.8, "neighbours": "1 Si at 1.58 Å and 1 Ge at 1.80 Å", "spin_on_each_atom": {"HSE06": 0.028, "DD-PBE0": 0.026, "r²SCAN": 0.027, "PBEsol": 0.032}, "spin_in_its_sphere_in_HSE06": {"s": 0.007, "p": 0.017}, "isotropic_a_MHz": {"HSE06": -65.9, "DD-PBE0": -62.0, "r²SCAN": -65.7, "PBEsol": -73.9}, "core's_part_of_a_in_HSE06_MHz": 1.62, "axial_b_MHz": {"HSE06": -4.05, "DD-PBE0": -3.91, "r²SCAN": -4.03, "PBEsol": -4.22}, "principal_values_in_HSE06_MHz": [-74.0, -61.9, -61.7], "axis_of_b_in_HSE06": "-0.37 0.75 0.55", "quadrupole_coupling_eQVzz/h_MHz": {"HSE06": -6.4, "DD-PBE0": -6.49, "r²SCAN": -6.15, "PBEsol": -6.14}, "η_in_HSE06": 0.23}, {"nucleus": "¹⁷O", "count": 1, "place_Å": "2.26 -0.76 1.58", "from_the_nearest_atom_with_the_most_spin_Å": 1.81, "neighbours": "1 Si at 1.60 Å and 1 Ge at 1.81 Å", "spin_on_each_atom": {"HSE06": 0.038, "DD-PBE0": 0.036, "r²SCAN": 0.037, "PBEsol": 0.042}, "spin_in_its_sphere_in_HSE06": {"s": 0.006, "p": 0.026}, "isotropic_a_MHz": {"HSE06": -58.5, "DD-PBE0": -56.2, "r²SCAN": -58.5, "PBEsol": -63.2}, "core's_part_of_a_in_HSE06_MHz": 3.52, "axial_b_MHz": {"HSE06": -6.0, "DD-PBE0": -5.85, "r²SCAN": -5.98, "PBEsol": -6.14}, "principal_values_in_HSE06_MHz": [-70.5, -52.6, -52.4], "axis_of_b_in_HSE06": "0.98 -0.21 0.02", "quadrupole_coupling_eQVzz/h_MHz": {"HSE06": -6.13, "DD-PBE0": -6.21, "r²SCAN": -5.89, "PBEsol": -5.88}, "η_in_HSE06": 0.27}, {"nucleus": "²⁹Si", "count": 1, "place_Å": "1.72 -3.41 -0.76", "from_the_nearest_atom_with_the_most_spin_Å": 3.25, "neighbours": "4 O at 1.58 to 1.63 Å", "spin_on_each_atom": {"HSE06": 0.006, "DD-PBE0": 0.005, "r²SCAN": 0.006, "PBEsol": 0.007}, "spin_in_its_sphere_in_HSE06": {"s": 0.003, "p": 0.003}, "isotropic_a_MHz": {"HSE06": -28.9, "DD-PBE0": -25.5, "r²SCAN": -29.4, "PBEsol": -35.8}, "axial_b_MHz": {"HSE06": -1.44, "DD-PBE0": -1.39, "r²SCAN": -1.39, "PBEsol": -1.5}, "principal_values_in_HSE06_MHz": [-31.8, -27.5, -27.4], "axis_of_b_in_HSE06": "-0.65 0.69 0.32"}, {"nucleus": "¹⁷O", "count": 1, "place_Å": "-0.21 1.53 -2.19", "from_the_nearest_atom_with_the_most_spin_Å": 4.07, "neighbours": "1 C at 1.40 Å and 1 Si at 1.62 Å", "spin_on_each_atom": {"HSE06": 0.018, "DD-PBE0": 0.016, "r²SCAN": 0.02, "PBEsol": 0.022}, "spin_in_its_sphere_in_HSE06": {"s": 0.002, "p": 0.013}, "isotropic_a_MHz": {"HSE06": -16.0, "DD-PBE0": -14.6, "r²SCAN": -18.6, "PBEsol": -19.4}, "core's_part_of_a_in_HSE06_MHz": 2.19, "axial_b_MHz": {"HSE06": -3.1, "DD-PBE0": -2.81, "r²SCAN": -3.45, "PBEsol": -3.63}, "principal_values_in_HSE06_MHz": [-22.2, -13.0, -12.8], "axis_of_b_in_HSE06": "0.44 -0.32 0.84", "quadrupole_coupling_eQVzz/h_MHz": {"HSE06": -9.72, "DD-PBE0": -9.87, "r²SCAN": -9.55, "PBEsol": -9.26}, "η_in_HSE06": 0.38}], "agreement_between_methods": {"about": "Each is against HSE06. The overlap is 1 − Σ|s − s′|/Σ(|s| + |s′|) over all atoms, and is 1 where their spins are the same. The counts and the mean are over the shells above that have a principal value of 5 MHz or more in HSE06, and the mean is of the changes' sizes, in the principal value whose axis lies nearest to that of HSE06's largest.", "DD-PBE0": {"overlap_of_the_atoms'_spins": 0.98, "shells_with_the_same_sign_of_a": "8 of 8", "same_strongest_shell": true, "mean_change_in_the_largest_principal_value_percent": 7}, "r²SCAN": {"overlap_of_the_atoms'_spins": 0.99, "shells_with_the_same_sign_of_a": "8 of 8", "same_strongest_shell": true, "mean_change_in_the_largest_principal_value_percent": 4}, "PBEsol": {"overlap_of_the_atoms'_spins": 0.96, "shells_with_the_same_sign_of_a": "8 of 8", "same_strongest_shell": true, "mean_change_in_the_largest_principal_value_percent": 12}}, "host_crystal": {"space_group": "P3_221", "primitive_cell_Å": ["4.9192 0.0000 0.0000", "-2.4596 4.2602 0.0000", "0.0000 0.0000 5.4160"], "supercell_matrix": [[-2, 1, 0], [-2, -3, 0], [2, 1, 2]], "nearest_image_Å": 13}, "run_times": ["a rough start in PBEsol or PBEsol+U, an HSE06 relaxation, and the couplings in HSE06 and then in the three other methods, in VASP (144 atoms): 5,257 s on 16 vCPUs (AMD EPYC)."]}